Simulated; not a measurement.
{"formula": "CaMg(CO3)2", "space_group": "R-3", "property": "point defect", "of": {"defect": "Ca on Mg's site"}, "method": {"name": "r²SCAN supercell at one k-point, searched from several starting structures in PBEsol, relaxed in VASP, given its energies by single points in our DFT code, corrected for its size, and set against HSE06's band edges", "program": "VASP 6.6.1 for the supercells' structures, with our DFT code for their energies, our DFT code for the band edges and the permittivity, and pydefect 0.10.1 for the correction", "known_error": "This sort of defect wasn't checked systematically, but donors' levels deeper than 0.1 eV were 0.4 eV from measured ones on average, and anion vacancies' 0.6 eV; formation energies were 0.5 eV off for Schottky and Frenkel pairs, nearly all in halides, and a like calculation of neutral oxygen vacancies was 0.8 eV off. All those tests but the oxygen vacancies' had VASP's energies for the supercells, and not our DFT code's. The cells weren't relaxed again in our DFT code, which would usually change the energies only slightly."}, "notes": ["Charges from +2 to −2 were calculated, in a supercell of 80 atoms whose images lie 9.6 Å apart. There, at one mean-value k-point, away from Γ, VASP relaxed 13 defect structures with PBEsol, and then, with r²SCAN, the best at each charge that the defect held. A relaxation stops, often at its first step in the second functional, once it is predicted to gain under 4 meV more in the first or 8 meV in the second, and that gain is counted. One that runs out of steps may have up to 50 meV left. The size correction (after Kumagai and Oba) uses a static permittivity of 6.4 to 8.0 by axis.", "O₂ is taken as no richer than at 1000 K and 1 bar, and all else is at 0 K.", "An electron that might trap itself beside it wasn't sought. This Ca has its usual valence at a charge of 0, so at −2 the last electrons may be trapped on the host's atoms beside it. Only the nearest neighbours are listed, so longer bonds may be left out. HSE06 often makes so wide a gap too narrow, by a few tenths of an eV or, in the widest, by over 2 eV, so levels may lie further from one edge or both than is given, and one just inside the true gap may be missed. The edges' error also passes into the formation energies of charged states, and of those with a shallow or localised carrier.", "The remaining notes are on the crystal's structure and ground state.", "The gap in r²SCAN is typically 20 to 30% too narrow, by our tests."], "caution": "Some of these results are doubtful; see the notes after them.", "values": {"host_band_gap_eV": 7.21, "stable_charges": [0], "further_charges_may_be_stable": true, "transition_levels": [], "formation_energy_with_fermi_level_at_valence_band_top_eV": {"0": 0.37}, "formation_energy_with_fermi_level_in_mid_gap_eV": 0.37, "growth_for_these_energies": {"favours_the_defect": "most", "chemical_potentials_from_elements_at_0_K_eV": {"Ca": -4.42, "Mg": -3.36}, "in_equilibrium_with": ["solid CaCO₃ from the Materials Project"]}, "opposite_growth": {"chemical_potentials_from_elements_at_0_K_eV": {"Ca": -4.57, "Mg": -3.39}, "in_equilibrium_with": ["solid MgCO₃ from the Materials Project"], "adds_to_formation_energy_eV": 0.12}}, "structure": {"cell": {"a": 4.81, "c": 15.937}, "sites": [["Ca", "3a", 0, 0, 0], ["Mg", "3b", 0, 0, 0.5], ["C", "6c", 0, 0, 0.2427], ["O", "18f", 0.0342, 0.2826, 0.2437]], "relaxed_in": "r²SCAN", "starting_structure": "a measured one from the Crystallography Open Database"}, "ground_state": {"method": "r²SCAN", "program": "our DFT code", "energy_above_hull_meV_per_atom": 0, "magnetic_order": "none"}, "notes_on_the_results": {"notes": ["Aligned by the mean electrostatic potential, HSE06's valence-band top lies 0.92 eV below r²SCAN's, and its conduction-band bottom 0.47 eV above r²SCAN's, whose gap is 5.83 eV with the supercell's settings. Unless it is said below, a deep level stays put while those edges move, so its depth changes by that edge's shift.", "The formation energies and levels are from single points in our DFT code with r²SCAN, at the same k-point, on the structures that VASP relaxed: the perfect cell's and the defect's at charges of +1, 0, −1 and −2, and also as the trapped hole distorts it. The elements' energies are our DFT code's too, as the chemical potentials are. The structures, the spins, the orbitals that decide which states count and the relaxation that follows a capture are VASP's. So are r²SCAN's own gap and band edges above, and the energy by which the perfect crystal traps a carrier, which therefore compares only roughly with the energies here.", "At a charge of 0, it has 6 O at 2.29 Å, where Mg had 6 O at 2.08 Å. At a charge of −2, it has 6 O at 2.20 to 2.38 Å and 1 C at 2.50 Å, where Mg had 6 O at 2.08 Å, and 2 O atoms have moved 0.6 to 0.7 Å off their sites. At a charge of +1 the defect has the localised hole. 49% of its orbital is on one O, with 45% in all on two more O nearby. The first O's bond to C, of 1.29 Å, hardly changes, its bond to Mg, of 2.06 Å, lengthens by 0.18 Å, and its bond to Ca, of 2.35 Å, lengthens by 0.18 Å.", "The following capture's numbers are only for information, and aren't settled, since the energy of one of its two charges isn't. At a charge of +1 the defect can capture an electron from the conduction-band bottom, which frees 6.06 eV. The atoms then move, and give 1.27 eV to phonons, so the emission peaks at 4.79 eV. Of that relaxation, 0.47 eV is the correction for the cell's size, mostly for the ions' polarisation beyond it. The motion and its forces are only those within the cell. By the forces that set off that motion, the phonons' mean energy is 86 meV, and so the Huang–Rhys factor is 15. That makes the band 0.78 eV wide at half its height in the cold, and 0.81 eV at 300 K. The two states' parabolas cross 4.5 eV up, which is the classical barrier to capture without light. Any error in HSE06's gap passes into these energies.", "At a charge of −2, but for the move of the conduction-band bottom to HSE06's, electrons are bound hardly more deeply than in the perfect crystal, if at all, and may lie on the host. So that charge isn't counted. A hole traps itself beside it by 1.13 eV, and in the perfect crystal by 1.05 eV, both by VASP, so the defect hardly binds it, and the energy and levels at a charge of +1 aren't counted. Whether a charge more negative than 0 is stable isn't known, since that turns on an energy that this method can't give.", "These numbers aren't settled, and are only for information. With the Fermi level at the valence-band top, the formation energy came out at −0.78 eV at a charge of +1, 6.76 eV at −1 and 12.86 eV at −2. A localised carrier's energy is from an orbital of the distorted cell without it, and moves with its band edge from r²SCAN to HSE06. Counted from the valence-band top, the runs put the level (+1/0) at 1.15 eV and the level (0/−2) at 6.25 eV."]}, "run_times": {"this_property": ["Our DFT code, r²SCAN single point, 7 runs: from 5 s (10 atoms, 98 k-points) to 41 s (80 atoms, 1 k-point, spin-polarised, charged cell) on 4 vCPUs, summing to 2.3 min.", "Our DFT code, HSE06 single point with band energies (10 atoms, 4×4×4 k-mesh, bands at 3 k-points): 19 s on 16 vCPUs (AMD EPYC).", "Our DFT code, r²SCAN single point with band energies, 2 runs (10 atoms, 196 k-points): 6 s (bands at 4 k-points) and 8 s (bands at 18 k-points) on 4 vCPUs.", "Our DFT code, r²SCAN DFPT Γ-point phonons, permittivity and Born charges with their ground state (10 atoms, 98 k-points, further k-points of its own for the field's response): 12 s on 16 vCPUs (AMD EPYC).", "pydefect, finite-size charge corrections, 22 runs: 2 to 6 s each on 4 vCPUs, summing to 55 s.", "Its runs, timed or not, include those on the perfect crystal, and any on an element, but not those behind its hull of competing phases."]}}